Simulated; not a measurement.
{"formula": "InAlF4", "space_group": "P4/mmm", "property": "Bader charges", "method": {"name": "r²SCAN, with Bader's analysis of the density", "program": "our DFT code", "known_error": "In our tests on over 100 crystals, our DFT code's and VASP's mean charges of an element differed by 0.01 e in the median, and by about 0.3 e at most, in perchlorates, where our DFT code's match a calculation with all the electrons."}, "notes": ["A Bader charge is not an oxidation state: in a salt it's usually smaller, and in an alloy it also counts how the atoms share the space.", "Our own script averages the atoms' charges, and gives any maximum of the density on a bond between two like atoms of a non-metal or metalloid to those atoms.", "The remaining notes are on the crystal's structure and ground state.", "The gap of a halide in r²SCAN is typically 25 to 35% too narrow, by our tests."], "caution": "The crystal's structure or ground state is in some doubt; see the notes after the results.", "values": {"mean_charges_e": {"In": 0.94, "Al": 2.65, "F": -0.9}, "mean_basin_volumes_Å3": {"In": 26.4, "Al": 3.0, "F": 13.6}}, "structure": {"cell": {"a": 3.636, "c": 6.336}, "sites": [["In", "1a", 0, 0, 0], ["Al", "1d", 0.5, 0.5, 0.5], ["F", "2e", 0, 0.5, 0.5], ["F", "2h", 0.5, 0.5, 0.2197]], "relaxed_in": "r²SCAN", "starting_structure": "a calculated one from the Alexandria database"}, "ground_state": {"method": "r²SCAN", "program": "our DFT code", "energy_above_hull_meV_per_atom": 43, "magnetic_order": "none"}, "notes_on_the_results": {"notes": ["The remaining notes are on the crystal's structure and ground state.", "Another structure of this formula, one built by analogy with a form of TlAlF₄, in space group Imma, lies 22 meV per atom below the crystal."]}, "run_times": {"this_property": ["Our DFT code, r²SCAN single point with Bader charges (6 atoms, 400 k-points): 7 s on 4 vCPUs (AMD EPYC)."]}}